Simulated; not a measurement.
{"formula": "InAs", "crystal": "InAs", "space_group": "F-43m", "property": "how much a point defect lowers the lattice thermal conductivity", "of": {"defect": "C on In's site", "site": "4a (0, 0, 0)", "charge": 1, "unpaired_electrons": 0, "guest's_distance_from_that_site_in_r²SCAN_Å": 0.01, "masses_amu": {"C": 12.0, "In": 114.8}, "1e20_per_cm3_as_percent_of_the_atoms": 0.29}, "series": ["Defects on In's site in InAs, at a charge of +1, as scatterers of heat", "C on In's site in InAs, at each charge, as a scatterer of heat", "C on In's site in different crystals, at a charge of +1, as a scatterer of heat"], "method": {"programs": "VASP 6.6.1 for the forces, phono3py 4.13 for three-phonon scattering and the Boltzmann equation, FourPhonon 1.3 for four-phonon scattering, and our own scripts for the sum over the three lowest branches, isotope scattering (by Tamura's formula), relaxations, force constants and T-matrix", "steps": ["The defect's spin and starting structure were taken from a separate search of ours in VASP, among several structures.", "It was relaxed in r²SCAN in supercells of 64 and 216 sites, and from r²SCAN's structure in HSE06 and in PBEsol in 64, each at that method's own lattice constants, in a uniform background charge. Since one k-point can distort a defect in the small supercell, r²SCAN relaxed it there with 4 symmetric ones, and the force that one alone then leaves was taken out of the other two methods' relaxations. Its distances and stretching constants are given for the large supercell in r²SCAN, and for the small one in the other two.", "In each of those, force constants were calculated for the guest and its first neighbours, and for any far-moved or spin-bearing atoms and their neighbours, by moves of ±0.02 Å, with symmetry used for equivalent atoms. HSE06 and PBEsol take the change from the small supercell to the large one from r²SCAN. Further out, to about 12 Å, the change in the force constants comes from the defect's strain and the pure crystal's third-order constants.", "Each phonon's rate of scattering is the T-matrix's, which holds to all orders for one defect in an endless crystal (after Mingo and others, 2010). It's averaged over the defect's orientations, multiplied by the concentration, and added to the phonon's other rates. A rate that is given for a frequency is a weighted mean over the phonons within about 12% of it, each scaled to it as the fourth power (or within about 20% and as the square, for the pure crystal's). So near a sharp resonance it can be far from the rate at that very frequency. Mass and bonds interfere, so their separate parts don't add up to the whole. A resonance here is a frequency at which one scattering channel's phase shift rises through an odd multiple of π/2, where that channel scatters as strongly as it can. It may be sharp or very broad, and is counted only if the shift goes on by at least 0.1π before it falls back. The shifts are found with the crystal's spectrum smoothed over about 0.2% of its highest frequency, so a resonance that needs a sharper feature of that spectrum, such as a flat band's edge, isn't counted. In 200 tests on coarser grids of frequencies and wavevectors, 96% gave the same result within 3%. In the others the lowest resonance moved by up to 60%, or was found on only one grid.", "The pure crystal was relaxed in each method, at 0 K and with no thermal expansion. HSE06's was relaxed in r²SCAN with the hybrid's change in the forces and stress added, as found in a supercell of 64 atoms.", "Its harmonic force constants come from moving each atom by ±0.02 Å, in r²SCAN in a supercell of 216 atoms. HSE06's and PBEsol's are those, plus the method's own difference from r²SCAN in 64 atoms. Each supercell has one k-point, away from Γ, and a cutoff of 420 eV. The host's In has its d shell in the PAW core. The dipoles' long-range part has VASP's Born charges in PBEsol, and the electronic permittivity in HSE06 from our DFT code. It's multiplied by 1.01 in HSE06 and 0.86 in PBEsol, as fitted to their distant force constants.", "Its third- and fourth-order constants were fitted to the forces in small, randomly shaken supercells, in r²SCAN and in PBEsol. HSE06 has no fit of its own. It takes r²SCAN's, with the third order multiplied by 1.03, the ratio of the two methods' cubic forces in one shaken supercell.", "The conductivity is the lattice's alone, with three-phonon, four-phonon and natural isotope scattering, and is a mean over directions unless one is named. Relaxation times were summed over a mesh of 29,791 wavevectors, except in the three lowest branches, which our own script summed over 6,000 distinct ones that crowd towards Γ. There the three- and four-phonon rates are interpolated, with the three-phonon ones near Γ calculated on meshes two and four times as fine. For longer waves than were calculated, both are taken to fall as the square of the frequency. What the full solution of the Boltzmann equation adds to the relaxation times' result was taken from a mesh of 9,261 wavevectors, and the tunnelling between branches was added."], "known_error": "This method missed our pass mark against measurements at 300 K. For 11 impurities that give few free carriers, r²SCAN's added thermal resistivity is typically off by a factor of 1.6, either way, where the mark was 1.5. The worst three are off by 2.5 to 3, and the conductivity itself typically by 22%. Of 21 pairs of their samples that differ clearly, 15 are in the right order. A twelfth impurity gave no result. It's much worse for dopants that give free carriers. For five in Si, 3C-SiC and GaN, the measured added resistivity is typically four times r²SCAN's, and can be far more, probably because the carriers' own scattering is left out. So these values aren't those of a crystal with that many free carriers. The change in the force constants is cut off beyond the nearest atoms, in every method alike. Against r²SCAN's own forces for a frozen sound wave, on ten dopants, that put the bonds' part of the scattering off by about 10% in the middle of the acoustic band, and by a typical factor of 1.5 (2.7 at worst) at the lowest frequencies tested, either way. Against published calculations of 12 defects, r²SCAN's added resistivity is within 40% for nine. For three shallow dopants it's about two to four times smaller than theirs, which we haven't explained."}, "results": {"r²SCAN": {"mean_conductivity_at_300_K_without_free_carriers_W_per_m_K": {"pure": 25.3, "1e17 per cm³": 25.3, "1e18 per cm³": 25.0, "1e19 per cm³": 23.1, "1e20 per cm³": 15.8, "1e21 per cm³": 7.67}, "defects_per_cm3_that_lower_it_by": {"a tenth": 1.2e+19, "half": 2.2e+20}, "with_1e20_defects_per_cm3": {"fall_at_300_K_percent": 37, "added_thermal_resistivity_at_300_K_m_K_per_kW": 24, "conductivity_at_300_K_with_part_of_the_scattering_W_per_m_K": {"the change of mass alone": 19.9, "the change of the bonds alone": 17.0}, "other_conductivities_W_per_m_K": {"at 200 K": {"pure": 42.9, "with_defects": 22.6}, "at 400 K": {"pure": 17.5, "with_defects": 12.1}, "at 600 K": {"pure": 10.3, "with_defects": 8.1}, "with boundaries that limit free paths to 20 nm, at 300 K": {"pure": 3.37, "with_defects": 2.55}, "with boundaries that limit free paths to 100 nm, at 300 K": {"pure": 7.73, "with_defects": 4.96}, "with boundaries that limit free paths to 1000 nm, at 300 K": {"pure": 16.4, "with_defects": 9.51}}, "below_which_half_of_the_heat_is_carried_by_relaxation_times_at_300_K": {"frequency_THz": {"pure": 1.1}, "free_path_nm": {"pure": 420}}, "mean_scattering_rates_of_phonons_at_300_K_per_ns": {"0.5 THz": {"by_the_defects": 0.099, "by_their_mass_alone": 0.048, "by_their_bonds_alone": 0.045, "in_the_pure_crystal": 2.8}, "1 THz": {"by_the_defects": 3.7, "by_their_mass_alone": 0.95, "by_their_bonds_alone": 2.7, "in_the_pure_crystal": 5.0}, "1.5 THz": {"by_the_defects": 43, "by_their_mass_alone": 8.6, "by_their_bonds_alone": 42, "in_the_pure_crystal": 29}, "2 THz": {"by_the_defects": 74, "by_their_mass_alone": 46, "by_their_bonds_alone": 78, "in_the_pure_crystal": 100}}}, "lowest_resonance": {"frequency_THz": 2.6}, "the_guest's_neighbours": [{"to": "4 As", "distance_Å": 2.12, "stretching_constant_eV_per_Å2": 3.4}], "In's_neighbours_in_the_pure_crystal": [{"to": "4 As", "distance_Å": 2.65, "stretching_constant_eV_per_Å2": 5.2}], "principal_stiffnesses_against_moving_that_atom_alone_eV_per_Å2": {"C": [9.2, 9.2, 9.2], "In in the pure crystal": [8.2, 8.2, 8.2]}}, "HSE06": {"mean_conductivity_at_300_K_without_free_carriers_W_per_m_K": {"pure": 28.4, "1e17 per cm³": 28.4, "1e18 per cm³": 28.1, "1e19 per cm³": 26.1, "1e20 per cm³": 17.8, "1e21 per cm³": 8.38}, "defects_per_cm3_that_lower_it_by": {"a tenth": 1.3e+19, "half": 2.1e+20}, "with_1e20_defects_per_cm3": {"fall_at_300_K_percent": 37, "added_thermal_resistivity_at_300_K_m_K_per_kW": 21, "conductivity_at_300_K_with_part_of_the_scattering_W_per_m_K": {"the change of mass alone": 22.4, "the change of the bonds alone": 19.4}, "other_conductivities_W_per_m_K": {"at 200 K": {"pure": 47.7, "with_defects": 25.3}, "at 400 K": {"pure": 19.9, "with_defects": 13.8}, "at 600 K": {"pure": 11.9, "with_defects": 9.23}, "with boundaries that limit free paths to 20 nm, at 300 K": {"pure": 3.5, "with_defects": 2.67}, "with boundaries that limit free paths to 100 nm, at 300 K": {"pure": 8.21, "with_defects": 5.31}, "with boundaries that limit free paths to 1000 nm, at 300 K": {"pure": 18.0, "with_defects": 10.5}}, "below_which_half_of_the_heat_is_carried_by_relaxation_times_at_300_K": {"frequency_THz": {"pure": 1.1}, "free_path_nm": {"pure": 470}}, "mean_scattering_rates_of_phonons_at_300_K_per_ns": {"0.5 THz": {"by_the_defects": 0.089, "by_their_mass_alone": 0.042, "by_their_bonds_alone": 0.042, "in_the_pure_crystal": 2.5}, "1 THz": {"by_the_defects": 2.7, "by_their_mass_alone": 0.8, "by_their_bonds_alone": 1.8, "in_the_pure_crystal": 4.1}, "1.5 THz": {"by_the_defects": 31, "by_their_mass_alone": 6.9, "by_their_bonds_alone": 29, "in_the_pure_crystal": 23}, "2 THz": {"by_the_defects": 67, "by_their_mass_alone": 43, "by_their_bonds_alone": 70, "in_the_pure_crystal": 88}}}, "lowest_resonance": {"frequency_THz": 2.7}, "the_guest's_neighbours": [{"to": "4 As", "distance_Å": 2.12, "stretching_constant_eV_per_Å2": 4.0}], "In's_neighbours_in_the_pure_crystal": [{"to": "4 As", "distance_Å": 2.65, "stretching_constant_eV_per_Å2": 5.3}], "principal_stiffnesses_against_moving_that_atom_alone_eV_per_Å2": {"C": [10.7, 10.7, 10.7], "In in the pure crystal": [8.4, 8.4, 8.4]}}, "PBEsol": {"mean_conductivity_at_300_K_without_free_carriers_W_per_m_K": {"pure": 21.6, "1e17 per cm³": 21.5, "1e18 per cm³": 21.3, "1e19 per cm³": 19.7, "1e20 per cm³": 13.7, "1e21 per cm³": 6.89}, "defects_per_cm3_that_lower_it_by": {"a tenth": 1.2e+19, "half": 2.4e+20}, "with_1e20_defects_per_cm3": {"fall_at_300_K_percent": 36, "added_thermal_resistivity_at_300_K_m_K_per_kW": 26, "conductivity_at_300_K_with_part_of_the_scattering_W_per_m_K": {"the change of mass alone": 17.1, "the change of the bonds alone": 14.5}, "other_conductivities_W_per_m_K": {"at 200 K": {"pure": 37.1, "with_defects": 20.0}, "at 400 K": {"pure": 14.6, "with_defects": 10.3}, "at 600 K": {"pure": 8.51, "with_defects": 6.77}, "with boundaries that limit free paths to 20 nm, at 300 K": {"pure": 3.21, "with_defects": 2.38}, "with boundaries that limit free paths to 100 nm, at 300 K": {"pure": 7.06, "with_defects": 4.47}, "with boundaries that limit free paths to 1000 nm, at 300 K": {"pure": 14.2, "with_defects": 8.32}}, "below_which_half_of_the_heat_is_carried_by_relaxation_times_at_300_K": {"frequency_THz": {"pure": 1.0}, "free_path_nm": {"pure": 360}}, "mean_scattering_rates_of_phonons_at_300_K_per_ns": {"0.5 THz": {"by_the_defects": 0.12, "by_their_mass_alone": 0.057, "by_their_bonds_alone": 0.053, "in_the_pure_crystal": 3.2}, "1 THz": {"by_the_defects": 5.8, "by_their_mass_alone": 1.2, "by_their_bonds_alone": 4.7, "in_the_pure_crystal": 7.5}, "1.5 THz": {"by_the_defects": 67, "by_their_mass_alone": 15, "by_their_bonds_alone": 67, "in_the_pure_crystal": 40}, "2 THz": {"by_the_defects": 80, "by_their_mass_alone": 40, "by_their_bonds_alone": 84, "in_the_pure_crystal": 110}}}, "lowest_resonance": {"frequency_THz": 2.5}, "the_guest's_neighbours": [{"to": "4 As", "distance_Å": 2.11, "stretching_constant_eV_per_Å2": 3.7}], "In's_neighbours_in_the_pure_crystal": [{"to": "4 As", "distance_Å": 2.65, "stretching_constant_eV_per_Å2": 5.2}], "principal_stiffnesses_against_moving_that_atom_alone_eV_per_Å2": {"C": [9.5, 9.5, 9.5], "In in the pure crystal": [7.9, 7.9, 7.9]}}}, "agreement": "At 300 K, 1e20 of these defects per cm³ lower the mean conductivity by 37% in r²SCAN, 37% in HSE06 and 36% in PBEsol. So the methods roughly agree on the added resistivity, whose largest value is 1.26 times the smallest. Beside that of the In that it replaces, the guest's mean stiffness is 13% higher in r²SCAN, 27% higher in HSE06 and 20% higher in PBEsol. In every method the change of the bonds alone scatters more than that of mass. The lowest resonance is at 2.6 THz in r²SCAN, 2.7 THz in HSE06 and 2.5 THz in PBEsol.", "structure": {"host": {"cell_in_Å": {"r²SCAN": {"a": 6.131}, "HSE06": {"a": 6.109}, "PBEsol": {"a": 6.123}}, "sites_in_r²SCAN": [["In", "4a", 0.0, 0.0, 0.0], ["As", "4c", 0.25, 0.25, 0.25]], "starting_structure": "a measured one from the Crystallography Open Database"}, "the_guest's_place_in_r²SCAN_as_fractions_of_the_cell": [0.001, 0.001, 0.999], "nearby_atoms_in_r²SCAN_in_Å_from_the_guest_with_x_along_a_and_y_in_the_plane_of_a_and_b": [["C", 0.0, 0.0, 0.0], ["As", 1.22, 1.22, 1.23], ["As", -1.23, 1.22, -1.22], ["As", 1.22, -1.23, -1.22], ["As", -1.22, -1.22, 1.22], ["In", 2.96, 0.05, -2.96], ["In", 2.96, 2.96, -0.05], ["In", -2.96, -2.96, -0.05], ["In", -2.96, -0.06, -2.96], ["In", 0.05, 2.96, -2.96], ["In", 2.96, -0.06, 2.96], ["In", 0.05, -2.96, 2.96], ["In", 2.96, -2.97, 0.06], ["In", -0.06, -2.97, -2.96], ["In", -2.96, 2.96, 0.06], ["In", -2.96, 0.05, 2.96], ["In", -0.06, 2.96, 2.96]]}, "notes": {"on all the methods": ["These values are for this defect alone, spread at random, with no clusters or precipitates. The higher concentrations may be far more than the crystal can dissolve.", "A charged defect comes with free carriers or with other defects that balance its charge, and their own scattering is left out, as is any heat that carriers conduct. For a shallow dopant, the free carriers can scatter more than the dopant does.", "The charge's pull on the ions is included only within the supercell. In 16 tests in r²SCAN, carrying it on to 11 Å by Coulomb's law typically raised the added resistivity by about 10% (from −4 to +21%), so it's probably a little low here, unless other charges screen that pull. The rates at the lowest frequencies typically rose by half, and at most nearly threefold, while some others fell. In 56 more tests it moved the lowest resonance by over 10% in about a tenth, and at most by a factor of two.", "Spin–orbit coupling is left out.", "In r²SCAN, the added resistivity at 1e20 per cm³ changes by 1.8% without the finest mesh of wavevectors, by relaxation times.", "In the small supercell, one k-point leaves a force of up to 0.11 eV/Å in r²SCAN on the structure that was relaxed with several. So the defect feels its periodic images strongly there, and the other methods' differences from r²SCAN are less sure.", "The pure crystal's band gap closes, or nearly so, at Γ in r²SCAN and PBEsol. The supercells' k-points avoid Γ, and have a gap.", "The pure crystal's own force constants and scattering rates were calculated once beforehand, in 125 core-hours, which the runs below leave out.", "VASP prints its BRMIX warning once in a charged cell's first, rough run, since that starts from neutral atoms' density. That one is harmless."]}, "run_times": ["r²SCAN relaxation in VASP, 3 runs (64 to 216 atoms): 809 to 1,555 s each on 32 vCPUs (AMD EPYC, Intel Xeon).", "r²SCAN relaxation in VASP (64 atoms): 76 s on 16 vCPUs (Intel Xeon).", "r²SCAN force constants in VASP (64 atoms): 997 s on 16 vCPUs (AMD EPYC).", "the change in the force constants, and the supercell's stability, 4 runs: 1 to 2 s each on 4 vCPUs (AMD EPYC, Intel Xeon).", "r²SCAN force constants in VASP, 3 runs (216 atoms): 1,749 to 1,929 s each on 32 vCPUs (AMD EPYC).", "the T-matrix, and the Boltzmann equation in phono3py, 3 runs: 301 to 441 s each on 16 vCPUs (AMD EPYC, Intel Xeon).", "the scattering's phase shifts, for any resonances, 3 runs: 76 to 107 s each on 16 vCPUs (AMD EPYC).", "HSE06 relaxation in VASP (64 atoms): 323 s on 16 vCPUs (Intel Xeon).", "HSE06 force constants in VASP (64 atoms): 2,668 s on 16 vCPUs (AMD EPYC).", "PBEsol relaxation in VASP (64 atoms): 107 s on 16 vCPUs (AMD EPYC).", "PBEsol force constants in VASP (64 atoms): 307 s on 16 vCPUs (Intel Xeon)."]}